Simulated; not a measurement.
{"formula": "NaCa2AcO4", "space_group": "I4/mmm", "property": "refractive index and optical absorption", "method": {"name": "r²SCAN by independent particles, moved to HSE06's gap, without excitons, local fields, phonons or spin–orbit coupling", "program": "dft", "known_error": "In our tests on 54 crystals with direct gaps over 1.2 eV, it missed the refractive index measured below the gap by 3% on average, while Abbe numbers were about a quarter too high, and absorption near the edge was often only half the measured."}, "notes": ["Coordinates of k are in the reciprocal axes of the conventional cell.", "The remaining notes are on the crystal's structure and ground state.", "The gap in r²SCAN is typically 20 to 30% too narrow, by our tests.", "With spin–orbit coupling a gap in r²SCAN is usually too narrow, so it needn't be nearer the real one than the gap without."], "caution": "Some of these results are doubtful; see the notes after them.", "structure": {"cell": {"a": 4.944, "c": 10.078}, "sites": [["Na", "2a", 0, 0, 0], ["Ca", "4d", 0, 0.5, 0.25], ["Ac", "2b", 0, 0, 0.5], ["O", "4c", 0, 0.5, 0], ["O", "4e", 0, 0, 0.252]], "relaxed_in": "r²SCAN", "starting_structure": "a calculated one from the Alexandria database"}, "values": {"refractive_index_at_long_wavelengths": 1.84, "electronic_permittivity": 3.39, "refractive_index_at_589_nm": 1.87, "refractive_index_at_589_nm_by_polarisation": {"across c": 1.87, "along c": 1.88}, "birefringence_at_long_wavelengths": 0.005, "birefringence_at_589_nm": 0.006, "abbe_number": 40, "onset_of_direct_absorption_at_1_per_μm_eV": 5.13, "onset_above_band_gap_eV": 0.72, "onset_of_direct_absorption_at_10_per_μm_eV": 5.98, "direct_absorption_at_589_nm_per_μm": 0, "efficiency_of_an_ideal_solar_cell_0.5_μm_thick_by_direct_absorption_percent": 0.0}, "ground_state": {"method": "r²SCAN", "program": "dft", "energy_above_hull_meV_per_atom": 73, "magnetic_order": "none"}, "notes_on_the_results": {"notes": ["Every transition is moved up by 1.04 eV, which makes the least direct gap 4.44 eV, as in HSE06. The band gap in HSE06 is 4.41 eV, and without phonons nothing is absorbed between the two.", "The transition across r²SCAN's least direct gap, at the zone-boundary point k = (0, 0, 1), is weak: its Kane energy 2|p|²/m is 0.03 eV, as a mean over polarisations (0.00 across c and 0.09 along c). Several states lie at each end, and the Kane energy is summed over those at one end. The first transition at that point whose mean Kane energy is 1 eV or more lies 1.25 eV higher.", "Direct absorption that is under 1 per μm, but can still matter in a thick piece, begins at the least direct gap of 4.44 eV.", "Some polarisation reaches 1 per μm at 5.05 eV, and at 5.66 eV all of them do, a spread of 0.62 eV. By axis, it is first reached at 5.05 eV across c and 5.66 eV along c.", "Up to 11 eV, the mean ε₂, smoothed by 0.1 eV, has a peak of 5.0 at 9.7 eV.", "Spin–orbit coupling, which is left out, narrows the least direct gap by 0.46 eV, and may move the onsets by as much.", "The onsets share the error of HSE06's gap. In our tests on crystals other than halides to which it gave 4 to 6 eV, HSE06 missed 14 measured band gaps by 0.4 eV on average, nearly always too narrow, and 28 edges of absorption by as much, either way."]}, "run_times": {"this_property": ["HSE06 single point with band energies (8 atoms, 75 k-points, bands at 2 k-points): 19 s on 16 vCPUs (Intel Xeon).", "r²SCAN single point with independent-particle optics, 2 runs (8 atoms, 128 k-points): 9 s (1 k-point for the optics, 36 empty bands) and 93 s (49 empty bands, k·p interpolation between the k-points) on 4 vCPUs (Intel Xeon).", "Together these used 12 vCPU-minutes."]}}